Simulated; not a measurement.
{"formula": "MgMnB2O5", "space_group": "P-1", "property": "phonon spectrum", "method": {"name": "harmonic phonons by finite displacements in r²SCAN+U", "program": "The DFT code for the forces and phonopy 4.13 for the interpolation, with our own scripts for the force constants and sums", "known_error": "In our tests of r²SCAN on magnetic insulators, mostly with a U, the highest optical frequency at Γ, without any longitudinal shift, was typically 1% from the measured one and at worst 35% (17 crystals), and the entropy, which lacks the spins' part, up to 22% too low (4)."}, "notes": ["The force constants are from frozen waves at 12 distinct wavevectors, on a superlattice that is at least 12 Å across.", "The LO–TO splitting is from Born charges and ε∞ found by perturbation theory with PBEsol+U, on the crystal as relaxed in PBEsol+U, with a U of 3.9 eV on Mn, so the longitudinal modes and the highest frequency are less sure than the rest.", "The optical frequencies at Γ are without the shift of the longitudinal modes.", "The sums over the modes are given whether or not the crystal survives to each temperature, and leave out anharmonicity, thermal expansion and the spins' part.", "An instability between the calculated wavevectors could be missed, as could a weak one to a uniform strain.", "The Debye temperature is that of a Debye spectrum with the same mean frequency, and can lie far from the usual one, which rests on the sound waves.", "The dispersion's lines are in the reciprocal axes of the conventional cell, and run from Γ up to the wave that doubles the primitive cell. A point with * is interpolated, which is least sure for the lowest branches, and can make a real mode imaginary. At ζ = 0 the longitudinal modes have their shift for that direction.", "Wavevectors q are in the reciprocal axes of the conventional cell.", "The remaining notes are on the crystal's structure and ground state.", "In our tests on oxides of divalent Mn or Ni, the gap in r²SCAN with a U was mostly too narrow, by up to 1.8 eV.", "r²SCAN+U can choose the wrong magnetic order, or give one to a crystal that really has none."], "structure": {"cell": {"a": 3.18, "b": 6.181, "c": 9.411, "alpha": 104.24, "beta": 89.98, "gamma": 92.13}, "sites": [["Mg", "2i", 0.2316, 0.3699, 0.0987], ["Mn", "2i", 0.2527, 0.7826, 0.6375], ["B", "2i", 0.3168, 0.3196, 0.6536], ["B", "2i", 0.3256, 0.8793, 0.165], ["O", "2i", 0.2117, 0.0905, 0.174], ["O", "2i", 0.2432, 0.2822, 0.5085], ["O", "2i", 0.2644, 0.52, 0.7512], ["O", "2i", 0.2645, 0.6953, 0.0519], ["O", "2i", 0.4681, 0.1407, 0.7044]], "relaxed_in": "r²SCAN+U (U = 1.7 eV on Mn)", "starting_structure": "a calculated one from the Materials Project"}, "values": {"has_imaginary_modes": false, "highest_frequency_cm-1": 1559, "optical_frequencies_at_gamma_cm-1": [93, 95, 110, 129, 166, 175, 182, 182, 195, 205, 237, 244, 257, 260, 271, 272, 305, 313, 317, 318, 327, 335, 345, 350, 352, 393, 398, 457, 460, 526, 528, 598, 622, 674, 688, 694, 698, 701, 702, 825, 836, 1021, 1022, 1147, 1180, 1276, 1278, 1386, 1400, 1456, 1467], "highest_longitudinal_frequency_at_gamma_cm-1": 1534, "frequencies_at_zone_boundary_cm-1": {"q = (0, 0, 1/2)": [49, 60, 78, 92, 96, 127, 147, 155, 156, 180, 183, 197, 198, 219, 236, 253, 257, 269, 273, 302, 312, 322, 330, 333, 347, 349, 356, 370, 399, 448, 455, 465, 523, 537, 614, 618, 684, 686, 694, 698, 700, 703, 827, 835, 1021, 1025, 1183, 1185, 1277, 1281, 1398, 1433, 1469, 1517], "q = (0, 1/2, 0)": [68, 79, 97, 127, 128, 142, 146, 153, 169, 179, 185, 191, 235, 236, 254, 254, 262, 270, 281, 296, 301, 303, 311, 335, 336, 345, 347, 355, 392, 415, 468, 481, 526, 529, 611, 622, 678, 682, 695, 695, 700, 702, 829, 833, 1029, 1032, 1189, 1190, 1278, 1286, 1367, 1399, 1482, 1543], "q = (0, 1/2, 1/2)": [74, 78, 95, 104, 112, 127, 138, 144, 178, 190, 196, 197, 220, 234, 251, 254, 278, 282, 290, 294, 306, 307, 323, 327, 336, 337, 350, 355, 389, 396, 473, 479, 512, 546, 607, 620, 675, 684, 693, 698, 701, 702, 830, 839, 1029, 1032, 1164, 1211, 1278, 1303, 1381, 1400, 1430, 1559], "q = (1/2, 0, 0)": [116, 128, 139, 141, 150, 157, 187, 188, 196, 203, 214, 217, 239, 264, 272, 282, 289, 292, 309, 317, 320, 331, 345, 353, 359, 376, 387, 399, 399, 405, 465, 478, 520, 523, 604, 612, 676, 684, 728, 733, 760, 760, 820, 829, 1023, 1031, 1147, 1160, 1243, 1248, 1347, 1357, 1393, 1395], "q = (1/2, 0, 1/2)": [123, 127, 142, 144, 162, 170, 174, 181, 192, 204, 211, 225, 250, 255, 264, 288, 289, 292, 305, 316, 320, 333, 343, 353, 365, 375, 382, 391, 398, 416, 463, 476, 518, 523, 608, 609, 677, 683, 728, 734, 759, 762, 823, 826, 1023, 1031, 1150, 1156, 1243, 1249, 1355, 1356, 1391, 1392], "q = (1/2, 1/2, 1/2)": [124, 127, 146, 147, 162, 165, 178, 190, 209, 212, 216, 228, 236, 250, 264, 270, 282, 285, 294, 307, 332, 338, 343, 358, 360, 370, 385, 387, 416, 428, 456, 475, 525, 533, 609, 610, 673, 678, 727, 732, 758, 760, 825, 832, 1021, 1027, 1148, 1158, 1248, 1253, 1347, 1356, 1394, 1398], "q = (1/2, 1/2, 0)": [125, 132, 144, 147, 166, 167, 178, 187, 208, 208, 225, 232, 238, 255, 257, 265, 281, 287, 289, 317, 334, 335, 348, 354, 358, 368, 383, 401, 405, 412, 468, 470, 526, 529, 608, 613, 675, 676, 728, 730, 759, 759, 825, 831, 1020, 1028, 1152, 1153, 1247, 1253, 1354, 1356, 1394, 1394]}, "dispersion_cm-1": {"(ζ, 0, 0)": {"ζ = 0": [0, 0, 0, 95, 103, 110, 129, 166, 177, 182, 188, 205, 205, 237, 245, 257, 262, 271, 275, 305, 313, 318, 320, 335, 345, 350, 350, 387, 398, 401, 459, 460, 527, 528, 607, 622, 688, 693, 694, 699, 701, 737, 827, 836, 1022, 1024, 1179, 1180, 1277, 1278, 1386, 1400, 1456, 1468], "ζ = 1/4*": [89, 102, 117, 136, 148, 156, 167, 175, 179, 187, 191, 220, 230, 237, 260, 275, 279, 292, 298, 306, 312, 317, 325, 336, 358, 364, 365, 382, 397, 416, 462, 466, 521, 524, 607, 615, 682, 689, 710, 721, 741, 751, 822, 831, 1022, 1028, 1158, 1172, 1257, 1264, 1366, 1381, 1418, 1423], "ζ = 1/2": [116, 128, 139, 141, 150, 157, 187, 188, 196, 203, 214, 217, 239, 264, 272, 282, 289, 292, 309, 317, 320, 331, 345, 353, 359, 376, 387, 399, 399, 405, 465, 478, 520, 523, 604, 612, 676, 684, 728, 733, 760, 760, 820, 829, 1023, 1031, 1147, 1160, 1243, 1248, 1347, 1357, 1393, 1395]}, "(0, ζ, 0)": {"ζ = 0": [0, 0, 0, 95, 95, 110, 129, 166, 178, 182, 189, 202, 205, 237, 247, 257, 260, 271, 274, 305, 313, 318, 321, 327, 335, 349, 350, 371, 398, 444, 460, 473, 526, 528, 601, 622, 679, 688, 694, 698, 701, 704, 825, 836, 1022, 1023, 1162, 1180, 1278, 1302, 1386, 1456, 1456, 1519], "ζ = 1/4*": [41, 65, 87, 102, 113, 120, 142, 157, 170, 178, 186, 203, 213, 242, 247, 254, 264, 273, 276, 297, 304, 309, 321, 326, 337, 346, 350, 363, 397, 439, 463, 479, 519, 528, 607, 622, 679, 685, 694, 698, 700, 702, 826, 836, 1025, 1028, 1172, 1190, 1277, 1294, 1378, 1417, 1476, 1533], "ζ = 1/2": [68, 79, 97, 127, 128, 142, 146, 153, 169, 179, 185, 191, 235, 236, 254, 254, 262, 270, 281, 296, 301, 303, 311, 335, 336, 345, 347, 355, 392, 415, 468, 481, 526, 529, 611, 622, 678, 682, 695, 695, 700, 702, 829, 833, 1029, 1032, 1189, 1190, 1278, 1286, 1367, 1399, 1482, 1543]}, "(0, 0, ζ)": {"ζ = 0": [0, 0, 0, 93, 95, 110, 129, 166, 176, 182, 182, 197, 205, 237, 249, 257, 261, 271, 284, 305, 313, 318, 318, 331, 335, 348, 350, 375, 398, 446, 460, 461, 528, 531, 610, 622, 682, 688, 694, 698, 701, 702, 825, 836, 1022, 1025, 1180, 1187, 1278, 1280, 1386, 1456, 1456, 1510], "ζ = 1/4*": [28, 41, 77, 83, 97, 110, 131, 153, 172, 181, 190, 199, 204, 231, 242, 254, 259, 266, 272, 306, 312, 321, 329, 331, 342, 348, 350, 373, 399, 448, 455, 464, 525, 535, 611, 620, 683, 687, 694, 698, 700, 703, 826, 836, 1021, 1025, 1181, 1186, 1277, 1281, 1391, 1442, 1466, 1514], "ζ = 1/2": [49, 60, 78, 92, 96, 127, 147, 155, 156, 180, 183, 197, 198, 219, 236, 253, 257, 269, 273, 302, 312, 322, 330, 333, 347, 349, 356, 370, 399, 448, 455, 465, 523, 537, 614, 618, 684, 686, 694, 698, 700, 703, 827, 835, 1021, 1025, 1183, 1185, 1277, 1281, 1398, 1433, 1469, 1517]}}, "density_of_states": {"bin_width_cm-1": 100, "percent_of_modes": [2, 17, 17, 18, 6, 4, 8, 6, 4, 0, 4, 3, 4, 4, 3, 0]}, "mean_frequency_cm-1": 542, "mean_frequency_by_element_cm-1": {"Mg": 316, "Mn": 193, "B": 903, "O": 513}, "debye_temperature_of_the_mean_frequency_K": 1040, "widest_gap_cm-1": 178, "branch_groups": [{"branches": 32, "range_cm-1": [0, 485], "kinetic_energy_percent": {"O": 56, "Mn": 19, "Mg": 18}}, {"branches": 2, "range_cm-1": [512, 546], "kinetic_energy_percent": {"O": 78, "B": 16}}, {"branches": 2, "range_cm-1": [598, 627], "kinetic_energy_percent": {"O": 79, "B": 19}}, {"branches": 6, "range_cm-1": [673, 762], "kinetic_energy_percent": {"B": 54, "O": 46}}, {"branches": 2, "range_cm-1": [820, 841], "kinetic_energy_percent": {"O": 80, "B": 19}}, {"branches": 2, "range_cm-1": [1019, 1033], "kinetic_energy_percent": {"O": 95}}, {"branches": 4, "range_cm-1": [1144, 1321], "kinetic_energy_percent": {"B": 63, "O": 37}}, {"branches": 4, "range_cm-1": [1347, 1559], "kinetic_energy_percent": {"B": 73, "O": 27}}], "zero_point_energy_meV_per_atom": 100.8, "vibrational_free_energy_meV_per_atom": {"50 K": 101, "100 K": 100, "200 K": 94, "298 K": 82, "600 K": 15, "1000 K": -124}, "vibrational_entropy_J_per_K_mol_atoms": {"50 K": 0.6, "100 K": 3.0, "200 K": 9.0, "298 K": 14.5, "600 K": 27.5, "1000 K": 38.8}, "isochoric_heat_capacity_J_per_K_mol_atoms": {"50 K": 1.6, "100 K": 5.7, "200 K": 12.0, "298 K": 15.6, "600 K": 21.0, "1000 K": 23.2}, "isochoric_specific_heat_at_298_K_J_per_g_K": 0.776, "mean_on_site_force_constant_N_per_m": {"Mg": 159, "Mn": 153, "B": 632, "O": 359}, "rms_displacement_along_one_axis_at_298_K_Å": {"Mg": 0.075, "Mn": 0.082, "B": 0.074, "O": 0.087}, "rms_displacement_along_one_axis_at_0_K_Å": {"Mg": 0.05, "Mn": 0.044, "B": 0.052, "O": 0.057}, "rms_displacement_by_axis_at_298_K_Å": {"Mg": {"a": 0.078, "b": 0.074, "c": 0.073}, "Mn": {"a": 0.085, "b": 0.084, "c": 0.077}, "B": {"a": 0.081, "b": 0.07, "c": 0.072}, "O": {"a": 0.099, "b": 0.081, "c": 0.08}}}, "ground_state": {"method": "r²SCAN+U", "program": "dft", "energy_above_hull_meV_per_atom": 0, "magnetic_order": "antiferromagnetic"}, "notes_on_the_results": {"notes": ["The zone's boundary is listed only where a wave doubles the cell. The softest mode there has 49% of its kinetic energy on O, 20% on Mn, 19% on Mg and 11% on B.", "The forces are those of its calculated antiferromagnetic order at 0 K."]}, "run_times": {"this_property": ["r²SCAN+U single point, 352 runs (spin-polarised): from 9 s (36 atoms, 32 k-points) to 60 s (72 atoms, 16 k-points) on 16 vCPUs, summing to 2.7 h.", "PBEsol+U single point, 2 runs (36 atoms, spin-polarised): 6 s (32 k-points) and 28 s (120 k-points) on 16 vCPUs (AMD EPYC).", "PBEsol+U relaxation (36 atoms, 32 k-points, spin-polarised, 5 steps): 19 s on 16 vCPUs (AMD EPYC).", "PBEsol+U single point with band energies, 2 runs (36 atoms, 120 k-points, spin-polarised): 24 s (bands at 14 k-points) and 54 s (bands at 116 k-points) on 16 vCPUs (AMD EPYC).", "PBEsol+U DFPT permittivity and Born charges with their ground state (36 atoms, 32 k-points, further k-points of its own for the field's response, spin-polarised): 86 s on 16 vCPUs (AMD EPYC).", "phonopy, phonon spectrum and thermal properties from given force constants (18 atoms): 9 s on 4 vCPUs (AMD EPYC).", "phonopy, phonon density of states from given force constants (18 atoms): 5 s on 4 vCPUs (AMD EPYC).", "phonopy, phonon dispersion from given force constants (18 atoms): 1 s on 4 vCPUs (AMD EPYC).", "Together these used 44 vCPU-hours."]}}